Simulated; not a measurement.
{"formula": "Cs2YF5", "space_group": "P4/mmm", "property": "refractive index and optical absorption", "method": {"name": "r²SCAN by independent particles, moved to HSE06's gap, without excitons, local fields, phonons or spin–orbit coupling", "program": "dft", "known_error": "In our tests on 54 crystals with direct gaps over 1.2 eV, it missed the refractive index measured below the gap by 3% on average, while Abbe numbers were about a quarter too high, and absorption near the edge was often only half the measured."}, "notes": ["The onsets rest on HSE06's gap, which is too narrow in such halides, and leave out excitons, which lower a real edge and so take back part of that error. In our tests on five, that gap lay from 1.5 eV under the measured edge of absorption to 0.3 above it.", "The remaining notes are on the crystal's structure and ground state.", "The gap of a halide in r²SCAN is typically 25 to 35% too narrow, by our tests."], "structure": {"cell": {"a": 6.805, "c": 4.363}, "sites": [["Cs", "2e", 0, 0.5, 0.5], ["Y", "1a", 0, 0, 0], ["F", "1b", 0, 0, 0.5], ["F", "4j", 0.2228, 0.2228, 0]], "relaxed_in": "r²SCAN", "starting_structure": "a calculated one, made by putting other elements into a structure from the Materials Project or the Crystallography Open Database and relaxing it with the learned potential PET-OMat"}, "values": {"refractive_index_at_long_wavelengths": 1.43, "electronic_permittivity": 2.04, "refractive_index_at_589_nm": 1.44, "refractive_index_at_589_nm_by_polarisation": {"across c": 1.44, "along c": 1.43}, "birefringence_at_long_wavelengths": 0.007, "birefringence_at_589_nm": 0.007, "abbe_number": 83, "onset_of_direct_absorption_at_1_per_μm_eV": 8.33, "onset_above_band_gap_eV": 0.14, "onset_of_direct_absorption_at_10_per_μm_eV": 9.88, "direct_absorption_at_589_nm_per_μm": 0, "efficiency_of_an_ideal_solar_cell_0.5_μm_thick_by_direct_absorption_percent": 0.0}, "ground_state": {"method": "r²SCAN", "program": "dft", "energy_above_hull_meV_per_atom": 58, "magnetic_order": "none"}, "notes_on_the_results": {"notes": ["Every transition is moved up by 1.09 eV, which makes the least direct gap 8.21 eV, as in HSE06. That is also its band gap, to within 0.02 eV.", "The transition across r²SCAN's least direct gap, at Γ, is forbidden or nearly so: its Kane energy 2|p|²/m is under 0.01 eV. The first transition at that point whose mean Kane energy is 1 eV or more lies 0.05 eV higher.", "Some polarisation reaches 1 per μm at 8.30 eV, and at 8.48 eV all of them do, a spread of 0.19 eV. By axis, it is first reached at 8.30 eV across c and 8.48 eV along c.", "Up to 15 eV, the mean ε₂, smoothed by 0.1 eV, has peaks of 2.2 at 10.8 eV, 1.3 at 13.4 eV and 4.2 at 14.5 eV."]}, "run_times": {"this_property": ["HSE06 single point with band energies (8 atoms, 45 k-points, bands at 7 k-points): 6 s on 16 vCPUs (AMD EPYC).", "r²SCAN single point with independent-particle optics (8 atoms, 80 k-points, 20-point k-mesh for the optics, 81 bands, k·p interpolation between the k-points): 61 s on 4 vCPUs (Intel Xeon).", "r²SCAN single point with independent-particle optics (8 atoms, 80 k-points, 1 k-point for the optics, 32 empty bands): 12 s on 4 vCPUs (Intel Xeon).", "Together these used 6.5 vCPU-minutes."]}}